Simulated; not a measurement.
{"formula": "ZnSb", "space_group": "Pbca", "property": "relaxed structure and ground state", "method": {"name": "LDA", "program": "dft", "in_general": "The crystal is relaxed with density functional theory in a plane-wave PAW code, using LDA, the local density approximation, with spin. DFT starts from a learned potential's guess (PET-MAD or PET-OMat) where that lies near the starting structure, and from the starting structure too where the guess goes far. A few collinear magnetic orders are tried wherever a moment survives, and the relaxation keeps the starting symmetry unless such an order lowers it. All this is at 0 K, for perfectly ordered crystals, without zero-point energy, spin–orbit coupling, a Hubbard U or long-range dispersion forces.", "caveats": ["Its PAW files were made for PBE, and in tests two programs' LDA formation energies typically differed by 0.01 eV per atom, and by 0.02 in oxides."]}, "values": {"volume_Å3_per_atom": 22.99, "density_g_per_cm3": 6.76, "formation_energy_eV_per_atom": 0.005, "band_gap_eV": 0.0, "magnetic_order": "none"}, "structure": {"cell": {"a": 6.092, "b": 7.574, "c": 7.97}, "sites": [["Zn", "8c", 0.0389, 0.1035, 0.1257], ["Sb", "8c", 0.1428, 0.5849, 0.8892]], "relaxed_in": "LDA", "starting_structure": "a measured one from the Crystallography Open Database", "before_relaxation": {"space_group": "Pbca", "cell": {"a": 6.218, "b": 7.741, "c": 8.115}, "sites": [["Zn", "8c", 0.0461, 0.1115, 0.1327], ["Sb", "8c", 0.142, 0.5841, 0.8917]]}}, "measured": ["Measured at an unlisted temperature: a = 6.218 Å, b = 7.741 Å and c = 8.115 Å (Wyckoff, Crystal Structures, volume 1, 1963; COD 9008882). The relaxed volume is 5.8% smaller. In the measured cell, the relaxed fractional coordinates put every atom within 0.10 Å of its measured place. One Zn atom's nearest Zn in the measured crystal lies at 2.82 Å, and in the relaxed one those two lie 2.59 Å apart. Either the calculation or the measurement may be at fault, since published coordinates are often much less sure than the cell."], "notes_on_the_results": {"notes": ["Relaxed ZnSb: space group Pbca, 16 atoms in the primitive cell, 22.99 Å³ per atom, 6.76 g/cm³", "Neighbours: Zn has 1 Zn at 2.59 Å and 4 Sb at 2.61 to 2.81 Å. Sb has 4 Zn at 2.61 to 2.81 Å and 1 Sb at 2.79 Å.", "Formation energy: 0.005 eV per atom, from hcp Zn (space group P6_3/mmc) and rhombohedral Sb (space group R-3m).", "Magnetism: no moments survive from a start with parallel spins.", "Band gap (LDA): none, or under 0.05 eV, as the valence and conduction bands touch or nearly do. They are at most 0.02 eV apart, and the search goes no further. The density of states at the Fermi level, averaged over about 0.1 eV, is under 0.02 per eV per atom."]}, "run_times": {"this_calculation": ["LDA single point, 5 runs (16 atoms): from 4 s (36 k-points, light settings) to 17 s (24 k-points, spin-polarised) on 4 vCPUs, summing to 61 s.", "LDA relaxation (16 atoms, 48 k-points, 7 steps): 64 s on 4 vCPUs (AMD EPYC).", "LDA single point with band energies, 2 runs (16 atoms, 72 k-points): 11 s (bands at 94 k-points) and 32 s (bands at 394 k-points) on 16 vCPUs (AMD EPYC).", "LDA single point with band energies, 3 runs (16 atoms, 72 k-points): from 15 s (bands at 17 k-points) to 45 s (bands at 50 k-points) on 4 vCPUs, summing to 81 s.", "Together these used 25 vCPU-minutes."]}}